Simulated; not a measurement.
{"formula": "KMnO4", "space_group": "Pnma", "property": "infrared spectrum", "method": {"name": "r²SCAN, from the harmonic vibrations at Γ and the Born charges", "program": "dft", "known_error": "In our tests of r²SCAN on 200 measured infrared and Raman lines of 41 crystals, half of the frequencies were within 1.6% and nine in ten within 7%, soft ones worst, but no intensity was compared with a measurement."}, "notes": ["By symmetry, the optical modes are 11Ag + 7B1g + 11B2g + 7B3g, seen in Raman spectra alone; 10B1u + 6B2u + 10B3u, seen in infrared spectra alone; and 7Au, seen in neither.", "Only a few kinds of bond are examined in naming a mode's motion, so it may also stretch others.", "The lines are at their harmonic, transverse frequencies, and a negative one is imaginary. Stability away from Γ wasn't calculated. Intensities are areas, averaged over directions and for a mole of the formula as it's written. A relative one has the largest as 100, and is null where symmetry forbids the line. Brackets give the direction of the field that is absorbed. Only the main shares of the kinetic energy are given.", "The remaining notes are on the crystal's structure and ground state.", "The gap in r²SCAN is typically 20 to 30% too narrow, by our tests."], "caution": "Some of these results are doubtful; see the notes after them.", "values": {"infrared_active_lines": 26, "strongest_line_cm-1": 962, "its_intensity_km_per_mol": 484, "total_intensity_km_per_mol": 1519, "highest_polar_longitudinal_frequency_cm-1": 1033, "lines": [{"frequency_cm-1": -22, "symmetry": "B2u (∥ b)", "relative_intensity": 4, "raman_active": false, "kinetic_energy": "O 70%, K 26%", "motion": "turns MnO₄ groups"}, {"frequency_cm-1": 30, "symmetry": "B3g", "relative_intensity": null, "raman_active": true, "kinetic_energy": "O 50%, K 48%"}, {"frequency_cm-1": 31, "symmetry": "Au", "relative_intensity": null, "raman_active": false, "kinetic_energy": "O 67%, Mn 20%"}, {"frequency_cm-1": 39, "symmetry": "Ag", "relative_intensity": null, "raman_active": true, "kinetic_energy": "O 74%, Mn 23%"}, {"frequency_cm-1": 45, "symmetry": "B1g", "relative_intensity": null, "raman_active": true, "kinetic_energy": "K 49%, O 36%, Mn 15%"}, {"frequency_cm-1": 53, "symmetry": "Au", "relative_intensity": null, "raman_active": false, "kinetic_energy": "K 54%, O 36%"}, {"frequency_cm-1": 54, "symmetry": "B3u (∥ a)", "relative_intensity": 2, "raman_active": false, "kinetic_energy": "O 80%, K 18%", "motion": "turns MnO₄ groups"}, {"frequency_cm-1": 58, "symmetry": "B2g", "relative_intensity": null, "raman_active": true, "kinetic_energy": "O 38%, Mn 33%, K 29%", "motion": "shifts MnO₄ groups"}, {"frequency_cm-1": 63, "symmetry": "Ag", "relative_intensity": null, "raman_active": true, "kinetic_energy": "K 48%, O 35%, Mn 17%"}, {"frequency_cm-1": 69, "symmetry": "B1u (∥ c)", "relative_intensity": 1, "raman_active": false, "kinetic_energy": "O 73%, Mn 19%"}, {"frequency_cm-1": 71, "symmetry": "B3u (∥ a)", "relative_intensity": 0, "raman_active": false, "kinetic_energy": "O 48%, Mn 43%", "motion": "shifts MnO₄ groups"}, {"frequency_cm-1": 73, "symmetry": "B2g", "relative_intensity": null, "raman_active": true, "kinetic_energy": "O 70%, Mn 29%", "motion": "shifts MnO₄ groups"}, {"frequency_cm-1": 78, "symmetry": "B3g", "relative_intensity": null, "raman_active": true, "kinetic_energy": "O 51%, Mn 44%", "motion": "shifts MnO₄ groups"}, {"frequency_cm-1": 78, "symmetry": "Au", "relative_intensity": null, "raman_active": false, "kinetic_energy": "O 84%, Mn 15%", "motion": "turns MnO₄ groups"}, {"frequency_cm-1": 80, "symmetry": "B1g", "relative_intensity": null, "raman_active": true, "kinetic_energy": "O 90%", "motion": "turns MnO₄ groups"}, {"frequency_cm-1": 87, "symmetry": "B3g", "relative_intensity": null, "raman_active": true, "kinetic_energy": "O 86%", "motion": "turns MnO₄ groups"}, {"frequency_cm-1": 89, "symmetry": "Ag", "relative_intensity": null, "raman_active": true, "kinetic_energy": "O 56%, Mn 39%", "motion": "shifts MnO₄ groups"}, {"frequency_cm-1": 96, "symmetry": "B1g", "relative_intensity": null, "raman_active": true, "kinetic_energy": "O 53%, K 26%, Mn 22%"}, {"frequency_cm-1": 105, "symmetry": "B2u (∥ b)", "relative_intensity": 6, "raman_active": false, "kinetic_energy": "O 54%, K 40%"}, {"frequency_cm-1": 110, "symmetry": "B2g", "relative_intensity": null, "raman_active": true, "kinetic_energy": "O 77%, Mn 20%", "motion": "turns MnO₄ groups"}, {"frequency_cm-1": 112, "symmetry": "B3g", "relative_intensity": null, "raman_active": true, "kinetic_energy": "O 66%, K 33%", "motion": "turns MnO₄ groups"}, {"frequency_cm-1": 112, "symmetry": "B1u (∥ c)", "relative_intensity": 2, "raman_active": false, "kinetic_energy": "O 53%, Mn 32%", "motion": "shifts MnO₄ groups"}, {"frequency_cm-1": 113, "symmetry": "B1g", "relative_intensity": null, "raman_active": true, "kinetic_energy": "O 75%, K 25%", "motion": "turns MnO₄ groups"}, {"frequency_cm-1": 118, "symmetry": "Ag", "relative_intensity": null, "raman_active": true, "kinetic_energy": "K 94%"}, {"frequency_cm-1": 119, "symmetry": "B3u (∥ a)", "relative_intensity": 1, "raman_active": false, "kinetic_energy": "K 86%"}, {"frequency_cm-1": 121, "symmetry": "Au", "relative_intensity": null, "raman_active": false, "kinetic_energy": "O 67%, K 33%", "motion": "turns MnO₄ groups"}, {"frequency_cm-1": 123, "symmetry": "B1u (∥ c)", "relative_intensity": 1, "raman_active": false, "kinetic_energy": "K 87%"}, {"frequency_cm-1": 127, "symmetry": "B2g", "relative_intensity": null, "raman_active": true, "kinetic_energy": "K 71%, O 17%"}, {"frequency_cm-1": 129, "symmetry": "B2u (∥ b)", "relative_intensity": 2, "raman_active": false, "kinetic_energy": "O 90%", "motion": "turns MnO₄ groups"}, {"frequency_cm-1": 137, "symmetry": "B1u (∥ c)", "relative_intensity": 8, "raman_active": false, "kinetic_energy": "K 64%, O 29%"}, {"frequency_cm-1": 142, "symmetry": "Ag", "relative_intensity": null, "raman_active": true, "kinetic_energy": "K 51%, O 36%"}, {"frequency_cm-1": 150, "symmetry": "B3u (∥ a)", "relative_intensity": 10, "raman_active": false, "kinetic_energy": "K 62%, O 30%"}, {"frequency_cm-1": 152, "symmetry": "B2g", "relative_intensity": null, "raman_active": true, "kinetic_energy": "K 96%"}, {"frequency_cm-1": 375, "symmetry": "B1u (∥ c)", "relative_intensity": 0, "raman_active": false, "kinetic_energy": "O 99%", "motion": "bends MnO₄ groups"}, {"frequency_cm-1": 377, "symmetry": "B2g", "relative_intensity": null, "raman_active": true, "kinetic_energy": "O 99%", "motion": "bends MnO₄ groups"}, {"frequency_cm-1": 377, "symmetry": "Ag", "relative_intensity": null, "raman_active": true, "kinetic_energy": "O 100%", "motion": "bends MnO₄ groups"}, {"frequency_cm-1": 380, "symmetry": "B1g", "relative_intensity": null, "raman_active": true, "kinetic_energy": "O 100%", "motion": "bends MnO₄ groups"}, {"frequency_cm-1": 380, "symmetry": "B3g", "relative_intensity": null, "raman_active": true, "kinetic_energy": "O 100%", "motion": "bends MnO₄ groups"}, {"frequency_cm-1": 382, "symmetry": "B2u (∥ b)", "relative_intensity": 0, "raman_active": false, "kinetic_energy": "O 100%", "motion": "bends MnO₄ groups"}, {"frequency_cm-1": 382, "symmetry": "B3u (∥ a)", "relative_intensity": 0, "raman_active": false, "kinetic_energy": "O 100%", "motion": "bends MnO₄ groups"}, {"frequency_cm-1": 387, "symmetry": "Au", "relative_intensity": null, "raman_active": false, "kinetic_energy": "O 100%", "motion": "bends MnO₄ groups"}, {"frequency_cm-1": 414, "symmetry": "Au", "relative_intensity": null, "raman_active": false, "kinetic_energy": "O 77%, Mn 23%", "motion": "bends MnO₄ groups"}, {"frequency_cm-1": 417, "symmetry": "B2u (∥ b)", "relative_intensity": 0, "raman_active": false, "kinetic_energy": "O 77%, Mn 23%", "motion": "bends MnO₄ groups"}, {"frequency_cm-1": 419, "symmetry": "B1u (∥ c)", "relative_intensity": 1, "raman_active": false, "kinetic_energy": "O 79%, Mn 21%", "motion": "bends MnO₄ groups"}, {"frequency_cm-1": 424, "symmetry": "B2g", "relative_intensity": null, "raman_active": true, "kinetic_energy": "O 79%, Mn 21%", "motion": "bends MnO₄ groups"}, {"frequency_cm-1": 426, "symmetry": "B3u (∥ a)", "relative_intensity": 0, "raman_active": false, "kinetic_energy": "O 78%, Mn 22%", "motion": "bends MnO₄ groups"}, {"frequency_cm-1": 428, "symmetry": "Ag", "relative_intensity": null, "raman_active": true, "kinetic_energy": "O 80%, Mn 20%", "motion": "bends MnO₄ groups"}, {"frequency_cm-1": 428, "symmetry": "B1g", "relative_intensity": null, "raman_active": true, "kinetic_energy": "O 79%, Mn 21%", "motion": "bends MnO₄ groups"}, {"frequency_cm-1": 431, "symmetry": "B3g", "relative_intensity": null, "raman_active": true, "kinetic_energy": "O 79%, Mn 21%", "motion": "bends MnO₄ groups"}, {"frequency_cm-1": 432, "symmetry": "B1u (∥ c)", "relative_intensity": 0, "raman_active": false, "kinetic_energy": "O 80%, Mn 20%", "motion": "bends MnO₄ groups"}, {"frequency_cm-1": 433, "symmetry": "Ag", "relative_intensity": null, "raman_active": true, "kinetic_energy": "O 78%, Mn 22%", "motion": "bends MnO₄ groups"}, {"frequency_cm-1": 436, "symmetry": "B3u (∥ a)", "relative_intensity": 2, "raman_active": false, "kinetic_energy": "O 78%, Mn 22%", "motion": "bends MnO₄ groups"}, {"frequency_cm-1": 438, "symmetry": "B2g", "relative_intensity": null, "raman_active": true, "kinetic_energy": "O 81%, Mn 19%", "motion": "bends MnO₄ groups"}, {"frequency_cm-1": 938, "symmetry": "B3u (∥ a)", "relative_intensity": 0, "raman_active": false, "kinetic_energy": "O 99%", "motion": "stretches Mn–O symmetrically"}, {"frequency_cm-1": 939, "symmetry": "B1u (∥ c)", "relative_intensity": 4, "raman_active": false, "kinetic_energy": "O 98%", "motion": "stretches Mn–O symmetrically"}, {"frequency_cm-1": 939, "symmetry": "B2g", "relative_intensity": null, "raman_active": true, "kinetic_energy": "O 100%", "motion": "stretches Mn–O symmetrically"}, {"frequency_cm-1": 940, "symmetry": "Ag", "relative_intensity": null, "raman_active": true, "kinetic_energy": "O 100%", "motion": "stretches Mn–O symmetrically"}, {"frequency_cm-1": 962, "symmetry": "B2u (∥ b)", "relative_intensity": 100, "raman_active": false, "kinetic_energy": "O 68%, Mn 32%", "motion": "stretches Mn–O antisymmetrically"}, {"frequency_cm-1": 963, "symmetry": "Au", "relative_intensity": null, "raman_active": false, "kinetic_energy": "O 68%, Mn 32%", "motion": "stretches Mn–O antisymmetrically"}, {"frequency_cm-1": 976, "symmetry": "B1g", "relative_intensity": null, "raman_active": true, "kinetic_energy": "O 68%, Mn 32%", "motion": "stretches Mn–O antisymmetrically"}, {"frequency_cm-1": 977, "symmetry": "B1u (∥ c)", "relative_intensity": 88, "raman_active": false, "kinetic_energy": "O 70%, Mn 30%", "motion": "stretches Mn–O antisymmetrically"}, {"frequency_cm-1": 978, "symmetry": "Ag", "relative_intensity": null, "raman_active": true, "kinetic_energy": "O 68%, Mn 32%", "motion": "stretches Mn–O antisymmetrically"}, {"frequency_cm-1": 979, "symmetry": "B3g", "relative_intensity": null, "raman_active": true, "kinetic_energy": "O 68%, Mn 32%", "motion": "stretches Mn–O antisymmetrically"}, {"frequency_cm-1": 986, "symmetry": "B3u (∥ a)", "relative_intensity": 23, "raman_active": false, "kinetic_energy": "O 70%, Mn 30%", "motion": "stretches Mn–O antisymmetrically"}, {"frequency_cm-1": 990, "symmetry": "Ag", "relative_intensity": null, "raman_active": true, "kinetic_energy": "O 69%, Mn 31%", "motion": "stretches Mn–O antisymmetrically"}, {"frequency_cm-1": 995, "symmetry": "B2g", "relative_intensity": null, "raman_active": true, "kinetic_energy": "O 68%, Mn 32%", "motion": "stretches Mn–O antisymmetrically"}, {"frequency_cm-1": 999, "symmetry": "B3u (∥ a)", "relative_intensity": 56, "raman_active": false, "kinetic_energy": "O 69%, Mn 31%", "motion": "stretches Mn–O antisymmetrically"}, {"frequency_cm-1": 1015, "symmetry": "B2g", "relative_intensity": null, "raman_active": true, "kinetic_energy": "O 69%, Mn 31%", "motion": "stretches Mn–O antisymmetrically"}, {"frequency_cm-1": 1028, "symmetry": "B1u (∥ c)", "relative_intensity": 0, "raman_active": false, "kinetic_energy": "O 69%, Mn 31%", "motion": "stretches Mn–O antisymmetrically"}]}, "structure": {"cell": {"a": 9.041, "b": 5.645, "c": 7.362}, "sites": [["K", "4c", 0.1817, 0.25, 0.1571], ["Mn", "4c", 0.0625, 0.25, 0.6925], ["O", "4c", 0.1869, 0.25, 0.5394], ["O", "4c", 0.4025, 0.25, 0.8973], ["O", "8d", 0.081, 0.0192, 0.8164]], "relaxed_in": "r²SCAN", "starting_structure": "a measured one from the Crystallography Open Database"}, "ground_state": {"method": "r²SCAN", "program": "dft", "energy_above_hull_meV_per_atom": 25, "magnetic_order": "none"}, "notes_on_the_results": {"notes": ["The second strongest line, at 977 cm⁻¹, is 88% as strong as the strongest, so a small error could make them change places.", "The Born charges, as means over directions and each element's atoms, are 1.31 for K, 2.45 for Mn and −0.94 for O. A line's dipole needn't follow from the mean Born charges, since their principal values run from −2.09 to −0.33 for O.", "The lowest vibration at Γ, at 22i cm⁻¹, is too near zero to tell whether the crystal would distort."]}, "run_times": {"this_property": ["r²SCAN DFPT Γ-point phonons, permittivity and Born charges with their ground state (24 atoms, 54 k-points, further k-points of its own for the field's response): 2.4 min on 16 vCPUs (Intel Xeon)."]}}